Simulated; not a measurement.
{"formula": "Mg6RhPd2", "space_group": "P-3m1", "property": "electric field gradients and quadrupole couplings", "method": {"name": "r²SCAN", "program": "our DFT code", "known_error": "In our tests on 74 crystals, 83 quadrupole couplings of various elements lay typically 10% from the measured ones, and within 25% four times in five, though small ones can be far off."}, "notes": ["The gradients are for atoms at rest. Vzz is the tensor's principal value of largest size. A coupling is the size of eQVzz/h, for the isotope's tabulated quadrupole moment Q (Stone, IAEA, INDC(NDS)-0833, 2021). A site's number counts its element's sites in the structure's order.", "The gradient at Pd is what is left of large parts that cancel. In our repeats of gradients over 0.3 × 10²¹ V/m² that passed our other checks, our DFT code's and VASP's sizes differed by over a quarter at 3 of 36 sites of Pd and 12 of 55 of Pt."], "caution": "Some of these results are doubtful; see the notes after them.", "structure": {"cell": {"a": 4.567, "c": 8.527}, "sites": [["Mg", "2c", 0, 0, 0.2985], ["Mg", "2d", "1/3", "2/3", 0.087], ["Mg", "2d", "1/3", "2/3", 0.4376], ["Rh", "1a", 0, 0, 0], ["Pd", "2d", "1/3", "2/3", 0.7622]], "relaxed_in": "r²SCAN", "starting_structure": "a calculated one from the Alexandria database"}, "values": {"sites": {"Mg1": {"Vzz_1e21_V_per_m2": 0.43, "asymmetry": 0.0, "Vzz_axis": "along c (towards a neighbouring Rh)", "isotope": "25Mg", "quadrupole_coupling_size_MHz": 2.06, "highest_NQR_line_MHz": 0.618}, "Mg2": {"Vzz_1e21_V_per_m2": 0.74, "asymmetry": 0.0, "Vzz_axis": "along c (along its bonds to Mg and Pd)", "isotope": "25Mg", "quadrupole_coupling_size_MHz": 3.56, "highest_NQR_line_MHz": 1.07}, "Mg3": {"Vzz_1e21_V_per_m2": -0.8, "asymmetry": 0.0, "Vzz_axis": "along c (along its bonds to Mg and Pd)", "isotope": "25Mg", "quadrupole_coupling_size_MHz": 3.83, "highest_NQR_line_MHz": 1.15}, "Rh": {"Vzz_1e21_V_per_m2": 0.94, "asymmetry": 0.0}, "Pd": {"Vzz_1e21_V_per_m2": -1.49, "asymmetry": 0.0, "isotope": "105Pd", "quadrupole_coupling_size_MHz": 23.9, "highest_NQR_line_MHz": 7.16}}}, "ground_state": {"method": "r²SCAN", "program": "our DFT code", "energy_above_hull_meV_per_atom": 51, "magnetic_order": "none"}, "notes_on_the_results": {"notes": ["At Mg1, a coarser mesh of k-points changes the gradient by 6%.", "At Rh and Pd, a coarser mesh of k-points may change the gradient by up to a quarter, or by 0.04 × 10²¹ V/m² where it is small."]}, "run_times": {"this_property": ["Our DFT code, r²SCAN single point with electric field gradients, 2 runs (9 atoms): 9 s (1,536 k-points) and 17 s (3,087 k-points) on 16 vCPUs (AMD EPYC)."]}}